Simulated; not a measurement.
{"formula": "BaV2O5(SeO3)", "space_group": "Pnma", "property": "the gap and the moments in a hybrid functional", "method": {"name": "a hybrid functional, starting from the crystal as relaxed in r²SCAN", "program": "dft", "settings": {"hybrid": "r2SCANh"}, "run_in": "r²SCANh", "as_run": ["The DFT code calculated the crystal as relaxed in r²SCAN, with no atom moved, in r²SCANh, which has 10% exact exchange at every range, with the rest of exchange and correlation from r²SCAN."], "in_general": "Bands and any moments are made self-consistent in the hybrid from the ground state's magnetic order, with atoms held and without spin–orbit coupling. The less a crystal screens, the more exact exchange it needs. In our tests against 125 nonmagnetic solids' measured gaps, HSE06 was mostly nearer where PBE0 gave under 5 eV, which averaged 0.5 too wide. PBE0 was nearer above. Beyond 6.5 eV both fell short. The DFT code gives the levels and the moments, and our own scripts find the band edges among them."}, "notes": ["The DFT code calculated the crystal as relaxed in r²SCAN, with no atom moved, in r²SCANh, which has 10% exact exchange at every range, with the rest of exchange and correlation from r²SCAN."], "structure": {"cell": {"a": 14.051, "b": 5.366, "c": 9.02}, "sites": [["Ba", "4c", 0.0784, 0.25, 0.199], ["V", "4c", 0.2868, 0.25, 0.4404], ["V", "4c", 0.3391, 0.25, 0.0313], ["Se", "4c", 0.1021, 0.25, 0.7798], ["O", "4c", 0.2754, 0.25, 0.1878], ["O", "4c", 0.3043, 0.25, 0.614], ["O", "4c", 0.451, 0.25, 0.079], ["O", "4c", 0.4851, 0.25, 0.7373], ["O", "8d", 0.112, 0.0041, 0.9061], ["O", "8d", 0.1932, 0.0133, 0.4226]], "relaxed_in": "r²SCAN", "starting_structure": "a measured one from the Crystallography Open Database"}, "values": {"band_gap_by_r²SCANh_in_eV": 2.93}, "notes_on_the_results": {"notes": ["Band gap (r²SCANh): 2.93 eV, indirect, from the zone-boundary point k = (0, 0.5, 0.5) to Γ. The least direct gap is 3.01 eV, at Γ. r²SCAN's own gap is 2.13 eV, and its least direct gap is 2.20 eV. Here k is in the reciprocal axes of the conventional cell."]}, "run_times": {"this_calculation": ["r²SCANh single point with band energies (48 atoms, 20 k-points, bands at 6 k-points): 52 s on 32 vCPUs (AMD EPYC)."]}}